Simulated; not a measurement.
{"formula": "HgZn2Se3", "space_group": "Cc", "property": "point defect", "of": {"defect": "V on Zn's site", "site": ["Zn", "4a", 0.0025, 0.417, 0.0037]}, "method": {"name": "HSE06 supercell at one k-point, with the atoms held where r²SCAN+rVV10 left them after a search in PBEsol, and corrected for its size", "program": "VASP 6.6.1, with our DFT code for the band gap and the permittivities, and pydefect 0.10.1 for the correction", "known_error": "Twelve levels of V to Ni in five semiconductors, none an oxide or halide, lay 0.2 eV too near the valence band on average and up to 0.75."}, "notes": ["Charges from +3 to −1 were calculated, in a supercell of 48 atoms whose images lie 10.8 Å apart. There, at one mean-value k-point, away from Γ, VASP relaxed 28 defect structures with PBEsol, and then, with r²SCAN+rVV10, the best at each charge that the defect held. A relaxation stops, often at its first step in the second functional, once it is predicted to gain under 4 meV more in the first or 8 meV in the second, and that gain is counted. One that runs out of steps may have up to 50 meV left. The size correction (after Kumagai and Oba) uses a static permittivity of 12.6 to 13.4 by axis. Of two sites it is on the one that is lowest at a charge of +3, by 0.03 eV in PBEsol. Its other charges were started only there, and on another site its levels may differ.", "Where V has a partly filled d or f shell, its levels are less sure, since its structures and spins come from semilocal functionals, and a hybrid too can misplace such a shell.", "Only the nearest neighbours are listed, so longer bonds may be left out.", "The remaining notes are on the crystal's structure and ground state.", "Without spin–orbit coupling, a narrow gap in r²SCAN+rVV10 of a compound of Sb, Te, Hg or Tl can be too wide as well as too narrow.", "With spin–orbit coupling a gap in r²SCAN+rVV10 is usually too narrow, so it needn't be nearer the real one than the gap without."], "values": {"host_band_gap_eV": 1.44, "stable_charges": [1, 0], "transition_levels": [{"charges": "+1/0", "above_valence_band_eV": 1.19, "below_conduction_band_eV": 0.25}]}, "structure": {"cell": {"a": 7.094, "b": 12.335, "c": 7.073, "beta": 109.09}, "sites": [["Hg", "4a", 0, 0.0873, 0], ["Zn", "4a", 0.0025, 0.417, 0.0037], ["Zn", "4a", 0.0034, 0.2545, 0.5056], ["Se", "4a", 0.1055, 0.4184, 0.3698], ["Se", "4a", 0.1379, 0.2629, 0.8726], ["Se", "4a", 0.1405, 0.0947, 0.3961]], "relaxed_in": "r²SCAN+rVV10", "starting_structure": "a calculated one from the Alexandria database"}, "ground_state": {"method": "r²SCAN+rVV10", "program": "our DFT code", "energy_above_hull_meV_per_atom": 15, "magnetic_order": "none"}, "notes_on_the_results": {"notes": ["VASP then ran HSE06 on five of the defect's structures and on the perfect cell, with the atoms held. Those are the states that were stable in r²SCAN or might become so, with any other spin that lay lowest in PBEsol but that neither of the two could hold, and the hybrid hasn't tested any other charge. The valence-band top is the perfect cell's highest level, moved by r²SCAN's step from its k-point to the true top, and the gap of 1.4 eV is HSE06's by our DFT code. These values leave out spin–orbit coupling, which narrows the ground state's gap by 0.11 eV.", "As the Fermi level rises through the gap, the defect's charge goes from +1 to 0. (+1/0) lies 1.19 eV above the valence-band top and 0.25 eV below the conduction-band bottom. No negative state was found to be stable in the gap.", "Counting from the valence-band top, the study from r²SCAN+rVV10's energies, in the same gap, has (+1/0) at 1.30 eV.", "At a charge of +1, with two unpaired electrons and 91% of the atoms' spin on one V, it has 4 Se at 2.42 to 2.47 Å, where Zn had 4 Se at 2.44 Å. At a charge of 0, with three unpaired electrons and 92% of the atoms' spin on one V, it has 4 Se at 2.49 to 2.52 Å, where Zn had 4 Se at 2.44 Å.", "In HSE06 some of the charge is in a band at a charge of −1, so that state is left out."]}, "run_times": {"this_property": ["Our DFT code, r²SCAN single point, 2 runs (12 atoms): 14 s (36 k-points) and 34 s (135 k-points) on 4 vCPUs (AMD EPYC).", "Our DFT code, r²SCAN single point with band energies (12 atoms, 100 k-points, bands at 150 k-points): 22 s on 16 vCPUs (AMD EPYC).", "Our DFT code, r²SCAN single point with band energies, 2 runs (12 atoms): 22 s (4×4×4 k-mesh, bands at 4 k-points) and 26 s (100 k-points, bands at 5 k-points) on 4 vCPUs (AMD EPYC).", "Our DFT code, HSE06 single point (12 atoms, 4×4×4 k-mesh): 2.6 min on 16 vCPUs (AMD EPYC).", "Our DFT code, r²SCAN DFPT Γ-point phonons, permittivity and Born charges with their ground state (12 atoms, 100 k-points, further k-points of its own for the field's response): 3.1 min on 16 vCPUs (AMD EPYC).", "pydefect, finite-size charge corrections, 33 runs: 2 to 3 s each on 4 vCPUs, summing to 80 s.", "Its runs, timed or not, include those on the perfect crystal, and the semilocal search for the defect's structures."]}}